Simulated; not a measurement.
{"material": "amorphous SiO₂/largely crystalline HfO₂ with an oxide layer of 50% Mo and 50% Zr", "family": "dipole layers between amorphous silica and largely crystalline hafnia", "design": {"dopant": "Zr", "codopant": "Mo", "share": 50}, "added_cations_1e14_per_cm2": {"Mo": 3.63, "Zr": 3.63}, "method": "Learned potentials made this structure. NEP89 quenched the two films, and PET-MAD relaxed them, and then, with every mass set to 25 u, melted the middle of the stack at 5000 K, held it at 3200 K for 4.5 ps, cooled it to 1400 K in 9 ps and then to 100 K, and relaxed it. r²SCAN at 500 eV (PAW, Γ point, dipole correction) then relaxed it for up to 12 steps, towards 0.12 eV/Å. Atoms tagged 0 stayed where the potentials put them, and those tagged 2 moved as one body. The undoped stacks' and crystalline oxides' values were calculated beforehand in the DFT code, with the same PAW files. A threshold shift is the vacuum step of a blank, which is the same stack with a layer of HfO₂, less this stack's.", "check_against_measurements": "This method missed its check: for six elements, differences between mean shifts were 0.32 V off, where 0.25 was allowed and predicting no change gives 0.44. That supports a large change's direction, and not its size. The other quantities are unchecked. No measured shift was compared for Mo. No measured shift was compared for Zr.", "limits": "There is no silicon channel, gate metal or fixed charge, and the layer was put at the interface by hand. The potentials have no explicit long-range electrostatics. PET-MAD's energies favour large dipoles more than r²SCAN's do, so it probably exaggerates differences between layers. The slab's free faces can set its gap. The melt's height is fixed by an assumed volume for each oxide, which the added thickness mostly repeats.", "note": "This is one small glass. Its step scatters from glass to glass by 0.6 to 1.2 V, depending on the layer, so only the mean of many is a prediction. A state's shares are as the DFT code divides it among the atoms, and another division would give other shares.", "zero_of_the_shifts": "The blank only adds HfO₂ to HfO₂, which should shift nothing, yet its vacuum step lies 0.26 ± 0.05 V from that of the stack with no layer, for an unknown cause. So the zero of these shifts is unsure by about that much, and those from the blank were mostly more negative than the measured ones. This layer's mean shift is negative from the blank and positive from the stack with no layer, so the calculation doesn't show which way it moves a threshold.", "threshold_shift_of_all_cells_V": {"mean": -0.153, "standard_error": 0.071, "cells": 123, "mean_from_the_stack_with_no_layer": 0.115}, "r2SCAN": {"vacuum_step_hafnia_less_silica_eV": -0.662, "slab_gap_eV": 2.385, "highest_filled_state_shares": {"O": 0.95, "Si": 0.0, "Hf": 0.05, "Mo": 0.0, "Zr": 0.0}, "lowest_empty_state_shares": {"O": 0.37, "Si": 0.0, "Hf": 0.02, "Mo": 0.57, "Zr": 0.04}, "threshold_shift_V": -1.179, "largest_force_left_eV_per_angstrom": 0.578, "dopants": {"Mo": {"effective_coordination_number": 3.98, "oxygen_bond_angstrom": 1.789, "share_of_its_oxygens_on_Si": 0.17, "share_of_its_oxygens_on_Hf": 0.33}, "Zr": {"effective_coordination_number": 5.25, "oxygen_bond_angstrom": 2.076, "share_of_its_oxygens_on_Si": 0.22, "share_of_its_oxygens_on_Hf": 0.65}}, "Si_O_Si_bridges": 44, "oxygens_on_one_Si": 8, "O_O_bonds": 0}, "structure_from_the_learned_potentials": {"cell_angstrom": [10.5, 10.5, 30.0], "elements": "O Si O Si O O Si Si O Si O Si O O O O Si O O O O Si Si O O O Si O O O O O Si O O O O Si O O O O Si O O Si Si Si O O O Si O O Si O O O O O O Si Si O O O O O Si Si Si Si O Hf O O Hf O O O Hf Hf O O O Hf O Hf O Hf O O Hf O O O O Hf O O O O O Hf Hf O O Hf Hf O O Hf Hf O Hf O O Hf O O O O O O O O Hf O Hf O Hf O O O O O O Hf O O O Hf Hf Hf O O O O Mo O O Mo O O O Zr O O O O O Mo O Zr Zr O O O Mo O O Zr", "tags": "0011100001111100010101111001100101010111011010111111001101100000000000111122222221121211112122221211111121212222222221211112222111221212111121111111111111111111111111111111", "positions_angstrom": [[10.264, 2.8, 5.48], [2.263, 7.018, 7.025], [4.885, 8.767, 13.193], [8.185, 1.858, 11.124], [3.768, 7.75, 10.935], [3.798, 2.827, 8.27], [10.419, 5.594, 7.52], [8.931, 3.667, 5.989], [3.517, 6.931, 6.022], [6.435, 8.396, 13.505], [5.117, 1.663, 10.09], [3.815, 2.583, 9.877], [7.6, 5.146, 12.368], [3.096, 10.123, 11.848], [2.628, 7.058, 8.605], [5.298, 7.05, 7.846], [6.586, 6.3, 8.438], [7.166, 2.701, 12.067], [7.691, 7.498, 8.503], [8.867, 6.677, 10.668], [1.378, 5.684, 6.842], [1.656, 2.906, 13.694], [4.286, 9.063, 11.712], [9.117, 2.614, 10.03], [0.634, 0.164, 11.012], [4.754, 1.205, 6.328], [3.985, 2.627, 6.665], [7.458, 0.708, 10.258], [1.654, 3.906, 12.439], [5.816, 10.239, 8.299], [1.142, 0.468, 6.111], [2.941, 3.216, 14.704], [9.658, 3.0, 8.55], [8.33, 3.605, 14.351], [2.437, 2.69, 6.117], [3.608, 5.506, 13.021], [10.167, 6.987, 8.297], [7.418, 6.312, 11.31], [3.862, 3.904, 10.822], [5.481, 9.661, 10.819], [7.506, 3.908, 5.203], [1.216, 8.202, 10.504], [5.955, 0.314, 9.818], [3.308, 9.922, 7.421], [1.736, 1.43, 13.032], [5.055, 7.336, 6.258], [0.454, 9.498, 9.933], [9.061, 7.56, 9.329], [6.461, 5.888, 10.029], [6.69, 7.801, 14.951], [9.406, 9.083, 9.735], [2.856, 4.787, 11.783], [1.452, 8.335, 6.517], [1.031, 9.946, 8.517], [2.44, 7.214, 10.188], [2.523, 1.766, 10.41], [5.306, 8.948, 6.035], [2.077, 5.786, 10.801], [6.919, 7.575, 12.198], [5.923, 6.235, 5.393], [10.247, 4.506, 8.703], [1.723, 9.815, 7.095], [6.281, 4.722, 5.964], [6.855, 5.044, 7.453], [4.933, 3.802, 6.036], [8.547, 2.899, 7.372], [9.44, 5.187, 6.299], [0.447, 2.175, 7.965], [0.943, 2.064, 6.396], [4.836, 10.209, 6.993], [7.178, 3.871, 13.249], [2.014, 0.775, 11.583], [2.348, 2.621, 18.692], [0.592, 8.929, 19.46], [0.616, 6.194, 24.734], [0.611, 8.636, 24.795], [9.366, 2.248, 24.372], [2.362, 6.243, 22.775], [4.112, 6.193, 24.732], [2.363, 0.995, 22.791], [2.362, 7.489, 24.364], [1.944, 2.739, 16.564], [3.789, 1.212, 16.643], [9.362, 8.968, 22.982], [7.652, 3.332, 17.253], [5.865, 2.248, 24.373], [6.33, 1.554, 15.708], [5.854, 1.074, 20.668], [9.407, 10.326, 19.172], [2.367, 6.462, 20.707], [5.86, 6.247, 22.774], [0.744, 2.349, 20.809], [0.615, 4.83, 23.257], [2.363, 3.713, 22.976], [7.614, 8.636, 24.797], [0.614, 3.392, 24.792], [7.677, 10.365, 21.13], [9.363, 7.491, 24.365], [7.456, 2.338, 20.63], [7.505, 7.605, 20.712], [0.579, 7.585, 20.984], [2.374, 7.865, 19.293], [4.015, 10.306, 21.072], [9.33, 6.458, 20.658], [4.113, 10.082, 23.273], [4.09, 2.327, 20.714], [9.366, 6.243, 22.778], [0.573, 3.83, 19.376], [7.614, 10.084, 23.275], [5.865, 3.718, 22.978], [7.615, 0.95, 24.75], [2.364, 2.245, 24.373], [0.613, 10.082, 23.274], [9.367, 3.714, 22.974], [7.617, 4.83, 23.254], [0.617, 0.948, 24.75], [4.111, 8.634, 24.793], [9.375, 1.209, 20.646], [4.115, 0.948, 24.749], [4.396, 3.785, 16.793], [4.083, 5.037, 21.108], [4.837, 6.481, 16.07], [9.432, 2.564, 19.16], [5.864, 8.972, 22.986], [7.617, 3.392, 24.788], [5.864, 0.999, 22.791], [5.863, 7.49, 24.364], [2.317, 10.335, 18.931], [7.766, 9.093, 19.318], [0.672, 10.32, 21.074], [4.113, 4.829, 23.256], [2.362, 8.968, 22.982], [7.642, 5.089, 21.101], [9.364, 0.994, 22.792], [2.359, 5.084, 19.183], [7.612, 6.195, 24.728], [5.86, 4.75, 19.235], [2.361, 1.143, 20.554], [0.596, 5.074, 21.095], [0.966, 8.458, 17.31], [4.113, 3.391, 24.789], [7.761, 3.82, 19.238], [4.16, 8.916, 19.372], [5.884, 6.334, 20.609], [7.388, 6.157, 17.128], [7.305, 9.834, 13.521], [2.197, 8.572, 15.066], [0.509, 3.0, 14.81], [1.259, 7.273, 15.863], [9.416, 7.816, 19.108], [1.247, 0.979, 16.437], [5.287, 2.167, 16.885], [10.105, 9.496, 13.807], [7.241, 8.887, 17.336], [5.612, 2.11, 18.669], [2.476, 9.905, 16.762], [5.794, 4.122, 14.051], [4.24, 7.53, 20.906], [5.91, 10.078, 19.346], [4.136, 9.057, 17.326], [2.223, 5.767, 15.889], [8.904, 0.151, 13.797], [9.017, 1.006, 15.352], [9.159, 2.994, 16.005], [4.018, 3.873, 19.4], [9.148, 1.178, 12.298], [5.618, 7.419, 18.758], [10.293, 6.933, 15.106], [6.283, 7.388, 16.85], [9.373, 5.085, 19.166], [0.303, 3.693, 17.234], [4.193, 5.0, 14.862]]}, "structure_after_r2SCAN": {"cell_angstrom": [10.5, 10.5, 30.0], "elements": "O Si O Si O O Si Si O Si O Si O O O O Si O O O O Si Si O O O Si O O O O O Si O O O O Si O O O O Si O O Si Si Si O O O Si O O Si O O O O O O Si Si O O O O O Si Si Si Si O Hf O O Hf O O O Hf Hf O O O Hf O Hf O Hf O O Hf O O O O Hf O O O O O Hf Hf O O Hf Hf O O Hf Hf O Hf O O Hf O O O O O O O O Hf O Hf O Hf O O O O O O Hf O O O Hf Hf Hf O O O O Mo O O Mo O O O Zr O O O O O Mo O Zr Zr O O O Mo O O Zr", "tags": "0011100001111100010101111001100101010111011010111111001101100000000000111122222221121211112122221211111121212222222221211112222111221212111121111111111111111111111111111111", "positions_angstrom": [[10.264, 2.8, 5.48], [2.263, 7.018, 7.025], [4.917, 8.734, 13.14], [8.252, 1.722, 11.052], [3.854, 7.718, 10.861], [3.798, 2.827, 8.27], [10.419, 5.594, 7.52], [8.931, 3.667, 5.989], [3.517, 6.931, 6.022], [6.395, 8.135, 13.402], [5.172, 1.65, 10.079], [3.859, 2.546, 9.856], [7.627, 5.047, 12.354], [3.13, 10.058, 11.72], [2.628, 7.058, 8.605], [5.298, 7.05, 7.846], [6.586, 6.3, 8.438], [7.227, 2.591, 11.932], [7.691, 7.498, 8.503], [8.877, 6.564, 10.628], [1.378, 5.684, 6.842], [1.704, 2.753, 13.544], [4.346, 9.03, 11.65], [9.207, 2.548, 10.037], [0.626, 0.128, 10.939], [4.754, 1.205, 6.328], [3.985, 2.627, 6.665], [7.532, 0.652, 10.102], [1.709, 3.833, 12.365], [5.816, 10.239, 8.299], [1.142, 0.468, 6.111], [3.062, 2.885, 14.472], [9.658, 3.0, 8.55], [8.468, 3.368, 14.18], [2.437, 2.69, 6.117], [3.732, 5.362, 13.01], [10.167, 6.987, 8.297], [7.432, 6.167, 11.254], [3.912, 3.86, 10.788], [5.566, 9.662, 10.823], [7.506, 3.908, 5.203], [1.254, 8.167, 10.502], [5.995, 0.302, 9.796], [3.308, 9.922, 7.421], [1.701, 1.3, 12.888], [5.055, 7.336, 6.258], [0.458, 9.43, 9.908], [9.056, 7.512, 9.337], [6.479, 5.764, 9.977], [6.438, 7.162, 14.646], [9.411, 9.017, 9.771], [2.929, 4.728, 11.766], [1.452, 8.335, 6.517], [1.031, 9.946, 8.517], [2.486, 7.189, 10.19], [2.562, 1.708, 10.327], [5.306, 8.948, 6.035], [2.152, 5.773, 10.83], [6.853, 7.459, 12.023], [5.923, 6.235, 5.393], [10.247, 4.506, 8.703], [1.723, 9.815, 7.095], [6.281, 4.722, 5.964], [6.855, 5.044, 7.453], [4.933, 3.802, 6.036], [8.547, 2.899, 7.372], [9.44, 5.187, 6.299], [0.447, 2.175, 7.965], [0.943, 2.064, 6.396], [4.836, 10.209, 6.993], [7.278, 3.694, 13.146], [2.036, 0.692, 11.457], [2.433, 1.783, 18.409], [0.68, 8.065, 19.076], [0.726, 5.263, 24.365], [0.721, 7.705, 24.427], [9.476, 1.317, 24.004], [2.472, 5.312, 22.406], [4.221, 5.262, 24.363], [2.473, 0.064, 22.422], [2.472, 6.558, 23.995], [2.169, 2.325, 16.352], [4.45, 0.332, 16.582], [9.472, 8.037, 22.613], [7.548, 2.607, 16.922], [5.975, 1.317, 24.004], [6.41, 1.195, 15.068], [5.958, 0.236, 20.305], [9.513, 9.44, 18.82], [2.486, 5.605, 20.318], [5.969, 5.316, 22.406], [0.806, 1.427, 20.478], [0.725, 3.899, 22.888], [2.473, 2.782, 22.607], [7.724, 7.705, 24.428], [0.723, 2.461, 24.423], [7.774, 9.44, 20.759], [9.473, 6.56, 23.997], [7.621, 1.427, 20.458], [7.689, 6.717, 20.494], [0.692, 6.683, 20.582], [2.484, 7.036, 18.904], [4.126, 9.413, 20.699], [9.442, 5.57, 20.296], [4.223, 9.151, 22.904], [4.197, 1.448, 20.378], [9.476, 5.312, 22.41], [0.627, 2.947, 19.118], [7.724, 9.153, 22.907], [5.974, 2.787, 22.609], [7.724, 0.019, 24.381], [2.474, 1.314, 24.005], [0.723, 9.151, 22.905], [9.477, 2.783, 22.605], [7.726, 3.899, 22.886], [0.726, 0.018, 24.381], [4.221, 7.703, 24.425], [9.476, 0.305, 20.283], [4.224, 0.017, 24.38], [4.364, 2.992, 16.648], [4.2, 4.16, 20.76], [5.058, 5.652, 16.26], [9.465, 1.688, 18.785], [5.974, 8.041, 22.617], [7.727, 2.462, 24.419], [5.974, 0.068, 22.422], [5.972, 6.559, 23.995], [2.494, 9.538, 18.552], [7.828, 8.191, 19.036], [0.812, 9.406, 20.692], [4.223, 3.898, 22.888], [2.472, 8.037, 22.614], [7.719, 4.162, 20.755], [9.474, 0.064, 22.424], [2.467, 4.217, 18.833], [7.721, 5.264, 24.359], [5.96, 4.031, 18.871], [2.474, 0.275, 20.219], [0.696, 4.188, 20.746], [1.072, 7.906, 16.891], [4.222, 2.46, 24.421], [7.744, 2.874, 19.046], [4.302, 8.084, 19.001], [6.034, 5.496, 20.286], [7.811, 5.488, 16.483], [7.434, 9.391, 13.684], [2.438, 8.085, 14.696], [0.586, 2.811, 14.673], [1.418, 6.82, 15.424], [9.505, 6.933, 18.744], [1.839, 0.518, 15.887], [5.678, 1.605, 16.553], [10.229, 9.26, 13.627], [7.488, 8.177, 16.952], [5.948, 1.484, 18.479], [2.788, 9.326, 16.468], [5.9, 3.802, 13.956], [4.365, 6.646, 20.464], [6.02, 9.304, 18.952], [4.308, 8.209, 16.978], [2.332, 5.293, 15.658], [8.977, -0.152, 13.734], [9.216, 0.733, 15.259], [9.276, 2.725, 15.83], [4.158, 3.012, 19.069], [9.062, 0.903, 12.247], [6.08, 6.74, 18.495], [10.526, 6.482, 14.529], [6.592, 6.659, 16.513], [9.384, 4.172, 18.839], [0.45, 3.064, 17.048], [4.288, 4.587, 14.783]]}, "run_times": ["melt and quench of 2 cells with the learned potential PET-MAD, 64 runs (172 atoms): 2,144 to 6,633 s each on 4 vCPUs (AMD EPYC, Intel Xeon).", "r²SCAN relaxation, 127 runs (172 atoms): 118 to 975 s each on 16 vCPUs (AMD EPYC, Intel Xeon).", "HSE06 single point, 4 runs (172 atoms): 532 to 841 s each on 16 vCPUs (AMD EPYC)."]}